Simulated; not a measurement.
{"formula": "CrThS3", "space_group": "Pnma", "property": "band gap and magnetic moments under pressure", "method": {"name": "r²SCAN, from cells of slightly less and more volume with the shape and atoms relaxed, at 0 K", "program": "dft", "known_error": "In our tests of r²SCAN on nine mostly stiff crystals without moments, the gap's dE/d ln V was on average 1.0 eV from the measured one and its dE/dP 7 meV per GPa, though a soft crystal's error per GPa can be many times that, and those tests say nothing of a magnet's slopes."}, "notes": ["The slopes leave out spin–orbit coupling, which can change them.", "The remaining notes are on the crystal's structure and ground state.", "r²SCAN can choose the wrong magnetic order, or give one to a crystal that really has none."], "caution": "The crystal's structure or ground state is in some doubt; see the notes after the results.", "structure": {"cell": {"a": 7.478, "b": 8.921, "c": 6.239}, "sites": [["Cr", "4a", 0, 0, 0], ["Th", "4c", 0.1166, 0.25, 0.452], ["S", "4c", 0.4599, 0.25, 0.6352], ["S", "8d", 0.1673, 0.5567, 0.6757]], "relaxed_in": "r²SCAN", "starting_structure": "a calculated one from the Materials Project"}, "values": {"gap_slope_with_pressure_meV_per_GPa": -35.0, "gap_slope_with_log_volume_eV": 2.71, "least_direct_gap_slope_with_log_volume_eV": 2.4, "log_moment_slope_with_log_volume": 0.32, "hydrostatic_bulk_modulus_GPa": 77.4}, "ground_state": {"method": "r²SCAN", "program": "dft", "energy_above_hull_meV_per_atom": 0, "band_gap_eV": 0.62, "band_gap_with_spin_orbit_eV": 0.62, "magnetic_order": "antiferromagnetic"}, "notes_on_the_results": {"notes": ["With 2% less and more volume (steps of 0.02 in ln V), and the shape and atoms relaxed, in the same magnetic order, the pressure changes by +1.61 and −1.49 GPa, which is a bulk modulus of 77.4 GPa. Each 1% of volume changes a by 0.33%, b by 0.17% and c by 0.50%.", "The r²SCAN gap changes by −55 meV when squeezed and by +54 meV when stretched, so dE/d ln V is 2.71 eV and dE/dP is −35.0 meV per GPa.", "The least direct gap changes by −49 meV when squeezed and by +47 meV when stretched, so its dE/d ln V is 2.40 eV and its dE/dP is −31.0 meV per GPa.", "The integral of the spin density's size, which is 0.82 μB per atom, changes by −0.67% when squeezed and by +0.61% when stretched, so d ln m/d ln V is 0.32.", "The remaining notes are on the crystal's structure and ground state.", "In its magnetic order, a distortion shifts atoms by up to 0.03 Å, which is averaged out in the structure that is given.", "Without a U, the gap in r²SCAN of a compound with moments on an open d shell can be several times too narrow."]}, "run_times": {"this_property": ["r²SCAN relaxation in a fixed cell, 6 runs (40 atoms, 48 k-points, spin-polarised): from 55 s (1 step) to 3.8 min (5 steps) on 16 vCPUs (AMD EPYC), summing to 12 min.", "r²SCAN single point with band energies, 3 runs (40 atoms, 48 k-points, bands at 35 k-points, spin-polarised): 1.8 to 1.9 min each on 16 vCPUs (AMD EPYC), summing to 5.4 min.", "Together these used 4.6 vCPU-hours."]}}